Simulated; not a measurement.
{"formula": "Hg3S2F2", "space_group": "I2_13", "property": "orbital make-up of the electronic states", "method": {"name": "r²SCAN, with Löwdin's projections of the states", "program": "our DFT code", "known_error": "In our tests on 61 crystals, our DFT code and VASP agreed within 0.05 eV on a centre and 1 point on a share nine times in ten, but another choice of orbitals often changes a share by 10 to 60% of itself, and typically moves a centre by 0.1 eV, or by 0.3 for an early metal's d and 0.7 for a metal's p."}, "notes": ["Our DFT code projects the states on free atoms' orbitals, made orthogonal by Löwdin's method, and our own script averages over energy, so counts and shares are approximate.", "A shell's centre is the mean energy of the middle 80% of its filled states, over all its element's atoms, and its marks are the means around their 10% and 90% points. Its count includes its share of the bonds, so a formally empty shell has one too.", "What a shell has below the lowest energy that is counted, as in the 2s bands of N, O and F, is left out, so its count can be short.", "Energies are from the valence-band top, and states are counted down to −12 eV, or −17 for Hg 5d. A shell may have gaps between its marks, so its centre is a mean and needn't be a level. Weight in a distant band can pull a mark far out, and the centre too.", "The shares of the highest filled and the lowest empty state are means over any states that are degenerate with them. Those within 0.3 eV can differ, since a flatter band nearby can outweigh that state.", "These states are calculated without spin–orbit coupling, which would split Hg 5d.", "The remaining notes are on the crystal's structure and ground state.", "The gap in r²SCAN is typically 20 to 30% too narrow, by our tests."], "caution": "Some of these results are doubtful; see the notes after them.", "values": {"filled_shells": {"Hg 5d": {"electrons_per_atom": 9.9, "centre_eV": -5.13, "lower_mark_eV": -6.2, "upper_mark_eV": -3.7}, "S 3p": {"electrons_per_atom": 4.7, "centre_eV": -2.03, "lower_mark_eV": -6.0, "upper_mark_eV": -0.3}, "F 2p": {"electrons_per_atom": 5.8, "centre_eV": -1.55, "lower_mark_eV": -3.5, "upper_mark_eV": -0.3}}, "shares_within_0.3_eV_of_the_valence_band_top_percent": {"F 2p": 42, "S 3p": 35, "Hg 5d": 13, "the rest": 10}, "shares_within_0.3_eV_of_the_conduction_band_bottom_percent": {"S 3p": 29, "Hg 5d": 8, "F 2p": 2, "the rest": 61}, "shares_of_the_highest_filled_state_percent": {"F 2p": 44, "S 3p": 29, "Hg 5d": 14, "the rest": 13}, "shares_of_the_lowest_empty_state_percent": {"S 3p": 27, "Hg 5d": 9, "F 2p": 1, "the rest": 63}}, "structure": {"cell": {"a": 8.183}, "sites": [["Hg", "12b", 0.3278, 0, 0.25], ["S", "8a", 0.2887, 0.2887, 0.2887], ["F", "8a", 0.033, 0.033, 0.033]], "relaxed_in": "r²SCAN", "starting_structure": "a measured one from the Crystallography Open Database"}, "ground_state": {"method": "r²SCAN", "program": "our DFT code", "energy_above_hull_meV_per_atom": 0, "magnetic_order": "none"}, "notes_on_the_results": {"notes": ["The rest of the states lies in shells that aren't named, such as most elements' outer s, or in no orbital, as between the atoms. At the conduction-band bottom it is so large that the named shells are a poor description. Most metals' empty p shells aren't projected on, so their neighbours' counts and shares take in part of that weight."]}, "run_times": {"this_property": ["Our DFT code, r²SCAN single point with density of states (14 atoms, 5×5×5 k-mesh, 10×10×10 k-mesh for the density of states): 18 s on 16 vCPUs (AMD EPYC)."]}}